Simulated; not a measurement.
{"formula": "CsTmS2", "space_group": "R-3m", "property": "point defect", "of": {"defect": "Cs on Tm's site"}, "method": {"name": "r²SCAN+rVV10 supercell at one k-point, searched from several starting structures in PBEsol, corrected for its size, and set against HSE06's band edges", "program": "VASP 6.6.1, with our DFT code for the band edges and the permittivity, and pydefect 0.10.1 for the correction", "known_error": "This sort of defect wasn't checked systematically, but donors' levels deeper than 0.1 eV were 0.4 eV from measured ones on average, and anion vacancies' 0.6 eV, and localised holes were up to 0.8 eV too deep; formation energies were 0.5 eV off for Schottky and Frenkel pairs, nearly all in halides, and a like calculation of neutral oxygen vacancies was 0.8 eV off."}, "notes": ["Charges from 0 to −2 were calculated, in a supercell of 48 atoms whose images lie 11.5 Å apart. There, at one mean-value k-point, away from Γ, VASP relaxed eight defect structures with PBEsol, and then, with r²SCAN+rVV10, the best at each charge that the defect held. A relaxation stops, often at its first step in the second functional, once it is predicted to gain under 4 meV more in the first or 8 meV in the second, and that gain is counted. One that runs out of steps may have up to 50 meV left. The size correction (after Kumagai and Oba) uses a static permittivity of 8.8 to 12.7 by axis.", "The remaining notes are on the crystal's structure and ground state.", "Tm is calculated as trivalent, with its 4f electrons held in the core, so their moment and levels are left out. Its PAW file is pslibrary's, regenerated with an added f projector that was set by agreement with VASP.", "Tm's empty 4f level may really lie below the conduction band, and narrow the gap.", "The gap in r²SCAN+rVV10 is usually too narrow, unless a real 4f level lies inside it."], "caution": "Some of these results are doubtful; see the notes after them.", "values": {"host_band_gap_eV": 3.0, "stable_charges": [0, -1, -2], "further_charges_may_be_stable": true, "transition_levels": [{"charges": "0/-1", "above_valence_band_eV": null, "below_conduction_band_eV": null}, {"charges": "-1/-2", "above_valence_band_eV": 1.21, "below_conduction_band_eV": 1.79, "kind": "hole localised at the defect"}], "formation_energy_with_fermi_level_at_valence_band_top_eV": {"0": null, "-1": 4.32, "-2": 5.53}, "formation_energy_with_fermi_level_in_mid_gap_eV": 2.53, "growth_for_these_energies": {"favours_the_defect": "most", "chemical_potentials_from_elements_at_0_K_eV": {"Cs": -1.52, "Tm": -5.58}, "in_equilibrium_with": ["solid Cs₂S₂ (structure by analogy)"]}, "opposite_growth": {"chemical_potentials_from_elements_at_0_K_eV": {"Cs": 0.0, "Tm": -0.37}, "in_equilibrium_with": ["solid TmS from the Materials Project"], "adds_to_formation_energy_eV": 3.7}, "unpaired_electrons_outside_4f_shells": {"-1": 1, "-2": 0}, "capture_of_a_carrier": {"charge_before": -1, "captures": "electron", "zero_phonon_line_eV": 1.79, "relaxation_energy_eV": 0.52, "mean_phonon_energy_meV": 20, "huang_rhys_factor": 26.6, "classical_barrier_to_nonradiative_capture_eV": 0.77, "emission_peak_if_radiative_eV": 1.27, "emission_width_at_300_K_eV": 0.4}}, "structure": {"cell": {"a": 3.995, "c": 23.999}, "sites": [["Cs", "3a", 0, 0, 0], ["Tm", "3b", 0, 0, 0.5], ["S", "6c", 0, 0, 0.2269]], "relaxed_in": "r²SCAN+rVV10", "starting_structure": "a calculated one from the Materials Project"}, "ground_state": {"method": "r²SCAN+rVV10", "program": "our DFT code", "energy_above_hull_meV_per_atom": 0, "magnetic_order_without_4f_moments": "none"}, "notes_on_the_results": {"notes": ["Aligned by the mean electrostatic potential, HSE06's valence-band top lies 0.37 eV below r²SCAN+rVV10's, and its conduction-band bottom 0.23 eV above r²SCAN+rVV10's, whose gap is 2.40 eV with the supercell's settings. The 4f electrons of Tm are held in the core, so any band edge, level or trapping that they would bring is left out. Unless it is said below, a deep level stays put while those edges move, so its depth changes by that edge's shift.", "The level (0/−1) isn't given: a further hole may well be held like the one before it, but this method can't show how deeply. At the level (−1/−2) the hole is localised on a single S (one with 4 Cs and 2 Tm neighbours). Its energy is taken from the orbital that it empties, in the distorted cell with that orbital filled, since r²SCAN would spread it out, and moves with the valence-band top from r²SCAN to HSE06. It isn't known whether the defect can turn positive.", "At a charge of −2, it has 6 S at 3.16 Å, where Tm had 6 S at 2.72 Å. At a charge of −1 the defect has the localised hole. 55% of its orbital is on one S, with 10% on one Cs and 16% in all on two more S, up to 6.2 Å away. The first S's 2 bonds to Tm, of 2.69 Å, lengthen by between 0.09 and 0.14 Å, and its 4 bonds to Cs, of 3.15 to 3.48 Å, change by between −0.11 and +0.12 Å.", "At a charge of −1 the defect can capture an electron from the conduction-band bottom, which frees 1.79 eV. The atoms then move, by 4.5 amu^½ Å in mass-weighted distance, and give 0.52 eV to phonons, so the emission peaks at 1.27 eV. Of that relaxation, 0.21 eV is the correction for the cell's size, mostly for the ions' polarisation beyond it. The motion and its forces are only those within the cell. By the forces that set off that motion, the phonons' mean energy is 20 meV, and so the Huang–Rhys factor is 27. That makes the band 0.24 eV wide at half its height in the cold, and 0.40 eV at 300 K. The two states' parabolas cross 0.77 eV up, which is the classical barrier to capture without light. Any error in HSE06's gap passes into these energies. Stiff modes rule the phonons' mean energy, so the Huang–Rhys factor is a lower bound. In our tests in GaN, this method's emission peaks were 0.15 to 0.9 eV too low.", "These further numbers aren't settled. A state at a charge of 0 isn't counted, since this method can't put a further, loosely held hole on the same footing as the trapped first one. If it is counted, then by r²SCAN+rVV10's own states, at 0, −1 and −2, without the trapped one, (0/−1) lies 0.39 eV above the valence-band top.", "These numbers aren't settled, and are only for information. With the Fermi level at the valence-band top, the formation energy came out at 4.24 eV or less at a charge of 0. A bound isn't a run's energy, but that of the next charge with a weakly bound carrier added.", "With the Fermi level less than 0.24 eV below the conduction-band bottom its energy is below zero, so it would form until it had pushed the Fermi level back.", "Only the nearest neighbours are listed, so longer bonds may be left out. HSE06 often makes so wide a gap too narrow, by a few tenths of an eV or, in the widest, by over 2 eV, so levels may lie further from one edge or both than is given, and one just inside the true gap may be missed. The edges' error also passes into the formation energies of charged states, and of those with a shallow or localised carrier.", "Another form of this crystal is 2 meV per atom lower, so this one may be unstable to a distortion that this supercell can't hold."]}, "run_times": {"this_property": ["Our DFT code, r²SCAN single point, 2 runs (4 atoms): 5 s (100 k-points) and 6 s (392 k-points) on 4 vCPUs (AMD EPYC).", "Our DFT code, r²SCAN single point with band energies, 3 runs (4 atoms): from 6 s (100 k-points, bands at 13 k-points) to 7 s (100 k-points, bands at 60 k-points) on 4 vCPUs (AMD EPYC), summing to 19 s.", "Our DFT code, HSE06 single point with band energies (4 atoms, 100 k-points, bands at 1 k-point): 16 s on 16 vCPUs (AMD EPYC).", "Our DFT code, r²SCAN DFPT Γ-point phonons, permittivity and Born charges with their ground state (4 atoms, 100 k-points, 240-point k-mesh for the field's response in a reduced basis, 1,600-point k-mesh for the sum of the electric susceptibility): 3.3 min on 4 vCPUs (AMD EPYC).", "pydefect, finite-size charge corrections, 13 runs: 2 to 4 s each on 4 vCPUs, summing to 31 s.", "Its runs, timed or not, include those on the perfect crystal, and any on an element, but not those behind its hull of competing phases."]}}